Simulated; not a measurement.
{"formula": "La3Ga4AmO12", "space_group": "Pm", "property": "magnetic ordering temperature, exchange couplings and magnons", "method": {"name": "r²SCAN fit to collinear orders' energies, with a classical Monte Carlo", "program": "The DFT code and UppASD 6.0.2", "known_error": "Our tests had too few crystals with such spins to give its error."}, "notes": ["These values belong to the calculated collinear order, which may well not be the real one, and another order would have others.", "The couplings are from the energies of collinear orders, with the relaxed crystal held. 14 runs were made, in cells of up to 40 atoms. The k-meshes have 36 to 54 points.", "The Curie–Weiss temperature is much rougher than an ordering temperature, and can have the wrong sign where couplings compete.", "With the same couplings, quantum spins S would have mean-field and Curie–Weiss temperatures (S + 1)/S times as large as these classical ones.", "The remaining notes are on the crystal's structure and ground state.", "Nearly all the compounds of Am from which the hull is built are copies of like elements' compounds, so a missing competing phase is likelier than usual.", "A partly filled 5f shell has several states in r²SCAN, and a calculation can end in one that is up to 0.1 eV per atom above the lowest, with another gap and another ranking of the magnetic orders. In our tests against measurement, r²SCAN bound trivalent americium too weakly, by about 0.8 eV for each Am atom, and tetravalent by 0.4. So it can make americium divalent where it really isn't.", "The ground state's moments on americium are the spins alone, without the orbital moments that spin–orbit coupling brings. In trivalent americium, the usual kind, the orbital moment cancels the spin, so americium may really have no moment.", "r²SCAN puts the filled 5f levels of americium too high and the empty ones too low, so the real gap may be much wider than r²SCAN's, as it was by 1.5 to 2 eV in our tests of three dioxides.", "With spin–orbit coupling a gap in r²SCAN is usually too narrow, so it needn't be nearer the real one than the gap without.", "r²SCAN can choose the wrong magnetic order, or give one to a crystal that really has none."], "caution": "Some of these results are doubtful; see the notes after them.", "values": {"curie_temperature_K": null}, "structure": {"cell": {"a": 5.498, "b": 7.79, "c": 5.488, "beta": 90.41}, "sites": [["La", "1a", 0, 0, 0], ["La", "1a", 0.4976, 0, 0.4887], ["La", "1b", 0.553, 0.5, 0.4991], ["Ga", "2c", 0.0258, 0.2515, 0.4942], ["Ga", "2c", 0.528, 0.2514, 0.9946], ["Am", "1b", 0.06, 0.5, 0.9896], ["O", "1a", 0.0372, 0, 0.5599], ["O", "1a", 0.5363, 0, 0.9276], ["O", "1b", 0.013, 0.5, 0.4176], ["O", "1b", 0.5136, 0.5, 0.0598], ["O", "2c", 0.2416, 0.2187, 0.2102], ["O", "2c", 0.3094, 0.2868, 0.7123], ["O", "2c", 0.741, 0.2129, 0.2796], ["O", "2c", 0.8153, 0.2889, 0.7819]], "relaxed_in": "r²SCAN", "starting_structure": "a guess, made by putting other elements into another crystal's structure, with its cell estimated from like compounds, by learned potentials and a fit to DFT's volumes"}, "ground_state": {"method": "r²SCAN", "program": "dft", "energy_above_hull_meV_per_atom": 13, "magnetic_order": "ferromagnetic", "kind_of_order_is_decided_in_this_method": false}, "notes_on_the_results": {"notes": ["Because of the f moments of Am, none of the figures below is given as a value.", "They are fitted to E = −Σ J e·e over pairs of unit vectors, so a positive J favours parallel spins. There are 4 couplings, out to 7.8 Å, which take in those of longer bonds. Of the couplings, 2 are too small to tell from none, and taken as none. The fit has no separate term for one bond within that reach, at 7.80 Å, so its coupling is either missing or taken in by others. The fit misses the energies by 0.01 meV per spin, where those energies span 3.9 meV per spin. The spins are Am 6.0 μB, by the orders' net moments. Spin–orbit coupling is left out, and the functional describes the f moments of Am badly, so what follows may be far from the truth.", "The chief couplings in meV, each with the first atom's number of such neighbours: Am–Am +1.04 (2 at 5.49 Å), +0.89 (2 at 5.49 Å).", "All of one atom's couplings add up to: Am +3.87 meV.", "In the model this order is stable against every small turn, so no spiral, canting or other order lies lower.", "In a classical Monte Carlo (UppASD) it orders at 6.4 K, against 15 K in mean field. In one direction its order has next to no stiffness, since its layers or chains are hardly coupled or since couplings cancel, and a lone layer or chain of such spins never quite orders. So the Monte Carlo's figure is only an estimate: the temperature at which the order spreads across the finite sample that was simulated, or across one of its layers. Whether and where the real crystal orders would depend on its anisotropy and on quantum fluctuations, which are left out. The Curie–Weiss temperature is +15 K for these classical spins.", "Magnons, by UppASD's linear spin-wave theory without anisotropy: their band is 2.6 meV wide, and some spins twist almost freely, at least in one direction, so no stiffness is given for the long waves.", "The remaining notes are on the crystal's structure and ground state.", "The magnetic order is undecided, since the lowest states are too close to rank with confidence."]}, "run_times": {"this_property": ["r²SCAN single point, 14 runs (40 atoms, spin-polarised): from 56 s (36 k-points) to 3.6 min (54 k-points) on 16 vCPUs (Intel Xeon), summing to 30 min.", "UppASD, classical Heisenberg Monte Carlo temperature scan with the model's ground state and spin waves (1 spin and 2 couplings per cell, supercells of some thousands of spins): 27 s on 16 vCPUs (AMD EPYC).", "Together these used 8.1 vCPU-hours."]}}